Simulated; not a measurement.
{"formula": "Ra2UHfO6", "space_group": "Fm-3m", "property": "effective masses", "method": {"name": "r²SCAN+U without spin–orbit coupling or phonons, as the bare bands' conductivity masses, averaged over each edge's carriers at 300 K", "program": "The DFT code and BoltzTraP2 26.3.1"}, "notes": ["The distance to the next band is the least at one k-point, among the states within 0.1 eV of the edge.", "The masses are averaged over magnetic domains.", "The moments are held in their order, which a real crystal may have lost at 300 K. Another order, even of nearly the same energy, can halve or double a heavy mass.", "These masses can depend strongly on the U, and with the same U two codes differed by a quarter in one of our tests. Real carriers in such a crystal may hop as small polarons, which are left out.", "In reality an actinide's 5f bands are much changed by spin–orbit coupling and by correlation, which are left out, so the figures for any edge that is made of them are only a rough guide.", "The remaining notes are on the crystal's structure and ground state.", "Nearly all the compounds of Ra from which the hull is built are copies of like elements' compounds, so a missing competing phase is likelier than usual.", "The ground state's moments on uranium are the spins alone, without the orbital moments that spin–orbit coupling brings. The real moments on uranium, and their order, may be quite different, or they may vanish.", "In our tests on UO₂, CeO₂ and CeF₃, the gap in r²SCAN+U was about 1 to 3 eV too narrow (against the measured gaps in Chen and Kaltsoyannis, J. Phys. Chem. C 126, 11426, 2022; Lukens et al., Chemical Science, 2023; and Itoh et al., Journal of Luminescence, 2009).", "With spin–orbit coupling a gap in r²SCAN+U is usually too narrow, so it needn't be nearer the real one than the gap without.", "r²SCAN+U can choose the wrong magnetic order, or give one to a crystal that really has none."], "caution": "Some of these results are doubtful; see the notes after them.", "values": {"electron_mass_mₑ": 3.9, "electron_density_of_states_mass_mₑ": 6.1, "effective_density_of_conduction_states_at_300_K_per_cm3": 3.8e+20, "distance_to_the_next_conduction_band_of_its_spin_eV": 0.0, "hole_mass_mₑ": 6.1, "hole_density_of_states_mass_mₑ": 5.5, "effective_density_of_valence_states_at_300_K_per_cm3": 3.3e+20, "distance_to_the_next_valence_band_of_its_spin_eV": 0.39}, "structure": {"cell": {"a": 8.71}, "sites": [["Ra", "8c", 0.25, 0.25, 0.25], ["U", "4a", 0, 0, 0], ["Hf", "4b", 0.5, 0.5, 0.5], ["O", "24e", 0.2591, 0, 0]], "relaxed_in": "r²SCAN+U (U = 1 eV on uranium)", "starting_structure": "a guess, made by putting other elements into another crystal's structure, with its cell estimated from like compounds, by learned potentials and a fit to DFT's volumes"}, "ground_state": {"method": "r²SCAN+U", "program": "dft", "energy_above_hull_meV_per_atom": 2, "magnetic_order": "antiferromagnetic"}, "notes_on_the_results": {"notes": ["Two bands of one spin meet at the conduction bottom, to within 5 meV.", "The magnetic cell is twice as large as the crystal's primitive cell. That folds the bands, so the next band can be the same one, brought from another wavevector.", "The remaining notes are on the crystal's structure and ground state.", "An order of the f orbitals strains the crystal by up to 0.5% and shifts atoms by up to 0.01 Å, which is averaged out in the structure that is given."], "on_the_method": {"known_error": "We have no test on magnets or on bands as narrow as its electrons' and holes', whose masses depend strongly on the functional and the U, and whose real carriers often hop as small polarons."}}, "run_times": {"this_property": ["r²SCAN+U single point with band energies, 6 runs (20 atoms, 108 k-points, spin-polarised): from 24 s (bands at 1 k-point) to 5.9 min (bands at 320 k-points) on 16 vCPUs (Intel Xeon), summing to 15 min.", "BoltzTraP2, band interpolation and Boltzmann transport (20 atoms, 18 bands, 122 irreducible k-points): 6 s on 4 vCPUs (AMD EPYC).", "Together these used 3.9 vCPU-hours."]}}